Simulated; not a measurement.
{"formula": "Ti8Ta2Nb", "space_group": "C2/m", "property": "orbital make-up of the electronic states", "method": {"name": "r²SCAN, with Löwdin's projections of the states", "program": "our DFT code", "known_error": "In our tests on 61 crystals, our DFT code and VASP agreed within 0.05 eV on a centre and 1 point on a share nine times in ten, but another choice of orbitals often changes a share by 10 to 60% of itself, and typically moves a centre by 0.1 eV, or by 0.3 for an early metal's d and 0.7 for a metal's p."}, "notes": ["Our DFT code projects the states on free atoms' orbitals, made orthogonal by Löwdin's method, and our own script averages over energy, so counts and shares are approximate.", "A shell's centre is the mean energy of the middle 80% of its filled states, over all its element's atoms, and its marks are the means around their 10% and 90% points. Its count includes its share of the bonds, so a formally empty shell has one too.", "Energies are from the Fermi level, and states are counted down to −17 eV. A shell may have gaps between its marks, so its centre is a mean and needn't be a level. Weight in a distant band can pull a mark far out, and the centre too.", "Densities of states are of both spins, and are converged to about 5%, except beside narrow peaks and in dips. Those at the Fermi level are averaged over about 0.1 eV, so beside a steep edge they take in its tail.", "The rest of the states lies in shells that aren't named, such as most elements' outer s, or in no orbital, as between the atoms. Most metals' empty p shells aren't projected on, so their neighbours' counts and shares take in part of that weight.", "These states are calculated without spin–orbit coupling, which would split Ta 5d.", "The remaining notes are on the crystal's structure and ground state.", "r²SCAN can give a metal moments that are too large, or that the real one lacks, and can choose the wrong order."], "structure": {"cell": {"a": 14.134, "b": 4.651, "c": 6.878, "beta": 121.15}, "sites": [["Ti", "4i", 0.0983, 0, 0.7412], ["Ti", "4i", 0.1748, 0, 0.4472], ["Ti", "4i", 0.3521, 0, 0.8926], ["Ti", "4i", 0.4699, 0, 0.6664], ["Ta", "4i", 0.2832, 0, 0.2099], ["Nb", "2a", 0, 0, 0]], "relaxed_in": "r²SCAN", "starting_structure": "a calculated one from the Alexandria database"}, "values": {"filled_shells": {"Ti 3d": {"electrons_per_atom": 2.9, "centre_eV": -1.23, "lower_mark_eV": -2.7, "upper_mark_eV": -0.2}, "Ta 5d": {"electrons_per_atom": 4.2, "centre_eV": -1.51, "lower_mark_eV": -2.9, "upper_mark_eV": -0.4}, "Nb 4d": {"electrons_per_atom": 4.5, "centre_eV": -1.59, "lower_mark_eV": -2.9, "upper_mark_eV": -0.5}}, "states_at_the_fermi_level_per_eV_per_atom": 1.25, "mean_states_per_eV_per_atom_in_ranges_from_the_fermi_level": {"−1.5 to 0 eV": 1.43, "−0.3 to 0 eV": 1.34, "0 to 0.3 eV": 1.24, "0 to 1.5 eV": 1.08}, "shares_at_the_fermi_level_percent": {"Ti 3d": 65, "Ta 5d": 12, "Nb 4d": 6, "the rest": 16}, "states_at_the_fermi_level_per_eV_per_atom_of_its_element": {"Ti 3d": 1.12, "Ta 5d": 0.84, "Nb 4d": 0.86}}, "ground_state": {"method": "r²SCAN", "program": "our DFT code", "energy_above_hull_meV_per_atom": 92, "magnetic_order": "ferrimagnetic"}, "notes_on_the_results": {"notes": ["Within 1.5 eV of the Fermi level the density of states, per eV and atom and averaged over about 0.1 eV, is highest (1.79) at −0.85 eV. It stays above half of that from −1.38 to +1.08 eV. Within 1.5 eV of the Fermi level it is lowest (0.49) at +1.40 eV."]}, "run_times": {"this_property": ["Our DFT code, r²SCAN single point with density of states (11 atoms, 384 k-points, 2,475-point k-mesh for the density of states, spin-polarised): 2.2 min on 16 vCPUs (AMD EPYC)."]}}